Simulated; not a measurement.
{"formula": "V4InGaN2", "space_group": "P-6m2", "property": "magnetocrystalline anisotropy and orbital moments", "method": {"name": "r²SCAN with spin–orbit coupling, in the projected form, by second variation, summed by tetrahedra", "program": "dft", "known_error": "On 20 ferromagnetic metals in our tests, given their measured structures and orders, it had the measured easy direction for 16 and the anisotropy constant within a factor of two for 10, but another order can reverse its sign. r²SCAN has no unique form for spins that can tilt. On 60 random magnets with small cells, in the DFT code but with smearing, older PAW data and coarser k-meshes, the spin–orbit part in its multicollinear form, which we trust less, differed from the projected form's by a median of 21%, and had the other sign for 6. In the projected form, second variation came within 10% of self-consistent runs for 56 of the 58 of those that had both."}, "notes": ["In the calculated order, spins are opposed in all of the V1–V2 pairs at 2.67 Å and in none of the V1–V1 pairs at 3.01 Å. An element's sites are numbered as they come in the structure. The real crystal's pattern can be another.", "The anisotropy is for 0 K, and includes the dipolar energy. We haven't tested the orbital moments against measurements.", "The remaining notes are on the crystal's structure and ground state.", "r²SCAN can give a metal moments that are too large, or that the real one lacks, and can choose the wrong order."], "caution": "The crystal's structure or ground state is in some doubt; see the notes after the results.", "values": {"anisotropy_constant_MJ_per_m3": 0.2, "anisotropy_energy_meV_per_magnetic_atom": 0.032, "easy_axis": "c", "direction_is_clear_of_the_k_point_error": true, "orbital_moments_μB": {"spins along c": {"V1": -0.009, "V2": -0.011, "In": -0.003}, "spins along a": {"V1": -0.014, "V2": -0.017, "In": -0.001}}}, "structure": {"cell": {"a": 3.012, "c": 12.899}, "sites": [["V", "2g", 0, 0, 0.3395], ["V", "2h", "1/3", "2/3", 0.182], ["In", "1a", 0, 0, 0], ["Ga", "1d", "1/3", "2/3", 0.5], ["N", "2i", "2/3", "1/3", 0.2592]], "relaxed_in": "r²SCAN", "starting_structure": "a calculated one from the Open Quantum Materials Database"}, "ground_state": {"method": "r²SCAN", "program": "dft", "energy_above_hull_meV_per_atom": 65, "magnetic_order": "antiferromagnetic", "kind_of_order_is_decided_in_this_method": false}, "notes_on_the_results": {"notes": ["Spin–orbit coupling is added to the collinear state by second variation. In r²SCAN the spin moments within atomic spheres are V1 ±0.91, V2 ±0.98, In ±0.04 μB.", "The easy axis is c. Spins at right angles to it, along a, cost 0.0319 meV per magnetic atom more, so K = 0.202 MJ/m³, to within about 0.028 from the k-points and how they are summed.", "In meV per magnetic atom, the energy along a less that along c is made of +0.045 from spin–orbit coupling in second variation with smearing, +0.009 from removing the smearing and −0.022 from the dipolar fields between the atoms (without a sample's shape). Half the change in each element's spin–orbit energy is V +0.033, In +0.013, Ga −0.001, N +0.001. That splits what two elements cause together equally between them, and would add up to the first part if second order were exact.", "Orbital moments are means over a site's atoms, projected on orthogonalised (Löwdin) atomic orbitals, in second variation, and positive where parallel to the atom's spin.", "The dipolar part is summed over the spin density of the run without spin–orbit coupling. It leaves out each atom's field on itself, taking an atom to be all the points that lie nearest to it. With touching spheres as the atoms, it would be −0.020 meV per magnetic atom, in place of −0.022.", "In its projected form, r²SCAN sees the spin density only along the direction that is being tested, so a tilt of the spins away from that direction has no exchange field.", "The finest k-mesh has 2,304 points. The directions' energies are summed on it by tetrahedra, which have no smearing but converge more slowly with the k-mesh. The density, the spin and orbital moments and the elements' shares have a Gaussian smearing of 0.1 eV. The PAW data and the cutoff, of 561 eV, are the defaults of the DFT code.", "The remaining notes are on the crystal's structure and ground state.", "The magnetic order is undecided, since the lowest states are too close to rank with confidence."]}, "run_times": {"this_property": ["r²SCAN single point (16 atoms, 288 k-points, spin-polarised): 36 s on 4 vCPUs (Intel Xeon).", "NumPy and SciPy, dipolar sum over the spin density: 8 s on 4 vCPUs (Intel Xeon).", "r²SCAN single point with force-theorem magnetic anisotropy, continued from the converged state, 2 runs (16 atoms, 288 k-points, spin-polarised): 2.7 min and 8.7 min (2,304-point k-mesh for the non-self-consistent bands) on 4 vCPUs (Intel Xeon).", "Together these used 49 vCPU-minutes."]}}